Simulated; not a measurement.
{"formula": "GeP2S6", "space_group": "R3", "property": "orbital make-up of the electronic states", "method": {"name": "r²SCAN+rVV10, with Löwdin's projections of the states", "program": "our DFT code", "known_error": "In our tests on 61 crystals, our DFT code and VASP agreed within 0.05 eV on a centre and 1 point on a share nine times in ten, but another choice of orbitals often changes a share by 10 to 60% of itself, and typically moves a centre by 0.1 eV, or by 0.3 for an early metal's d and 0.7 for a metal's p."}, "notes": ["Our DFT code projects the states on free atoms' orbitals, made orthogonal by Löwdin's method, and our own script averages over energy, so counts and shares are approximate.", "A shell's centre is the mean energy of the middle 80% of its filled states, over all its element's atoms, and its marks are the means around their 10% and 90% points. Its count includes its share of the bonds, so a formally empty shell has one too.", "Energies are from the valence-band top, and states are counted down to −17 eV. A shell may have gaps between its marks, so its centre is a mean and needn't be a level. Weight in a distant band can pull a mark far out, and the centre too.", "The shares of the highest filled and the lowest empty state are means over any states that are degenerate with them. Those within 0.3 eV can differ, since a flatter band nearby can outweigh that state.", "The rest of the states lies in shells that aren't named, such as most elements' outer s, or in no orbital, as between the atoms.", "The remaining notes are on the crystal's structure and ground state.", "The gap in r²SCAN+rVV10 is typically 20 to 30% too narrow, by our tests."], "values": {"filled_shells": {"Ge 4s": {"electrons_per_atom": 1.3, "centre_eV": -9.2, "lower_mark_eV": -14.2, "upper_mark_eV": -4.7}, "Ge 4p": {"electrons_per_atom": 2.2, "centre_eV": null, "lower_mark_eV": null, "upper_mark_eV": -2.2}, "P 3p": {"electrons_per_atom": 2.9, "centre_eV": null, "lower_mark_eV": null, "upper_mark_eV": -2.5}, "S 3p": {"electrons_per_atom": 4.4, "centre_eV": -2.52, "lower_mark_eV": -6.7, "upper_mark_eV": -0.4}}, "shares_within_0.3_eV_of_the_valence_band_top_percent": {"S 3p": 93, "P 3p": 3, "the rest": 4}, "shares_within_0.3_eV_of_the_conduction_band_bottom_percent": {"S 3p": 57, "Ge 4s": 30, "P 3p": 3, "the rest": 10}, "shares_of_the_highest_filled_state_percent": {"S 3p": 93, "P 3p": 2, "the rest": 4}, "shares_of_the_lowest_empty_state_percent": {"S 3p": 53, "Ge 4s": 30, "P 3p": 1, "the rest": 16}}, "structure": {"cell": {"a": 5.881, "c": 19.144}, "sites": [["Ge", "3a", 0, 0, 0], ["P", "3a", 0, 0, 0.2755], ["P", "3a", 0, 0, 0.39], ["S", "9b", 0.0113, 0.3548, 0.7497], ["S", "9b", 0.0129, 0.6565, 0.5833]], "relaxed_in": "r²SCAN+rVV10", "starting_structure": "a calculated one from the Alexandria database"}, "ground_state": {"method": "r²SCAN+rVV10", "program": "our DFT code", "energy_above_hull_meV_per_atom": 14, "magnetic_order": "none"}, "notes_on_the_results": {"notes": ["Part of Ge 4p lies far down, among the s bands, which pull its lower mark down to −13.7 eV, and can pull its centre too, which comes out at −6.06 eV, so neither is given as a value.", "Part of P 3p lies far down, among the s bands, which pull its lower mark down to −13.5 eV, and can pull its centre too, which comes out at −7.13 eV, so neither is given as a value."]}, "run_times": {"this_property": ["Our DFT code, r²SCAN+rVV10 single point with density of states (9 atoms, 5×5×5 k-mesh, 11×11×11 k-mesh for the density of states): 19 s on 16 vCPUs (AMD EPYC)."]}}